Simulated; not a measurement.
{"formula": "Nb2CoPd", "space_group": "P4/mmm", "property": "relaxed structure and formation energy", "method": {"name": "r²SCAN", "program": "dft", "known_error": "On magnetic metals in our tests, it missed measured formation enthalpies by 0.08 eV per atom and volumes by 2% on average. Its competing phases and elements may have used any of our builds. Put on one zero, their energies agreed within 0.13 meV per atom in nine of ten, but about one magnetic run in fifty ended in another state."}, "notes": ["A learned potential took the relaxation's first steps, and DFT finished it. No distortion of lower symmetry was looked for, except any that an order of spins or orbitals brings, so the crystal may be unstable against one.", "The hull is built from a list of measured and predicted phases of these elements, in the same method. Most of those were relaxed by a learned potential and then loosely by DFT, which in a few left the potential's cell as it was.", "In our tests the cohesive energies of 22 transition metals missed by 0.4 eV per atom on average, and a compound carries its elements' errors in proportion.", "The states at the Fermi level are averaged over about 0.1 eV.", "Our list of phases has no other structure of this formula, so none was compared.", "r²SCAN puts the magnetic metals Cr, Fe and Co too low in energy beside many of their compounds, so one that has been made can seem unstable, most of all where that element is among its competing phases. In our tests, the formation energies of CoSb, Co₂P, Zr₂Co, HfCo₂, FeGe, FeSi and Cr₃Si lay about 0.1 to 0.2 eV per atom above measured ones, but those of Pt's alloys with Cr or Fe (CrPt₃, FePt, FePt₃ and Fe₃Pt) lay about as far below.", "r²SCAN can give a metal moments that are too large, or that the real one lacks, and can choose the wrong order."], "structure": {"cell": {"a": 2.815, "c": 7.69}, "sites": [["Nb", "2g", 0, 0, 0.2301], ["Co", "1c", 0.5, 0.5, 0], ["Pd", "1d", 0.5, 0.5, 0.5]], "relaxed_in": "r²SCAN", "before_relaxation": {"source": "a calculated one from the Alexandria database", "space_group": "P4/mmm", "cell": {"a": 2.819, "c": 7.738}, "sites": [["Nb", "2g", 0, 0, 0.2288], ["Co", "1c", 0.5, 0.5, 0], ["Pd", "1d", 0.5, 0.5, 0.5]]}}, "values": {"formation_energy_eV_per_atom": -0.199, "energy_above_hull_meV_per_atom": 35, "cohesive_energy_eV_per_atom": 5.62, "band_gap_eV": 0.0, "states_at_fermi_level_per_eV_per_atom": 0.67, "unenhanced_sommerfeld_coefficient_mJ_per_K2_per_mol_of_atoms": 1.57, "density_g_per_cm3": 9.57, "volume_Å3_per_atom": 15.23, "magnetic_order": "antiferromagnetic", "kind_of_order_is_decided_in_this_method": true, "net_moment_μB_per_formula_unit": 0.0, "dimensions_of_bonding": 3, "is_polar": false, "nearest_neighbours_Å": {"Nb–Co": 2.66, "Pd–Pd": 2.81}, "neighbours": {"Nb": "4 Co at 2.66 Å, 4 Nb at 2.81 Å and 4 Pd at 2.88 Å [cuboctahedron]", "Co": "8 Nb at 2.66 Å and 4 Co at 2.81 Å [cuboctahedron]", "Pd": "4 Pd at 2.81 Å and 8 Nb at 2.88 Å [cuboctahedron]"}, "shortest_distances_of_other_pairs_Å": {"Co–Pd": 3.85}, "lowest_mixture_of_other_formulas": [{"formula": "NbCo", "space_group": "Pm-3m", "share_of_atoms": 0.5, "formation_energy_eV_per_atom": -0.127, "structure_is_from": "the Materials Project"}, {"formula": "NbPd2", "space_group": "Immm", "share_of_atoms": 0.25, "formation_energy_eV_per_atom": -0.436, "structure_is_from": "the Materials Project"}, {"formula": "Nb2Pd", "space_group": "Fmmm", "share_of_atoms": 0.25, "formation_energy_eV_per_atom": -0.244, "structure_is_from": "the Materials Project"}], "energy_above_that_mixture_meV_per_atom": 35}, "notes_on_the_results": {"notes": ["The formation energy is relative to bcc Nb, ferromagnetic fcc Co (lower in r²SCAN than its usual form) and fcc Pd (ferromagnetic in r²SCAN, unlike the real metal; the moments lower that metal by about 10 meV per Pd atom)."]}, "run_times": {"relaxation_and_ground_state": ["The learned potential PET-OMat, first guess at the structure, which DFT may not use (4 atoms): 7 s on 4 vCPUs (AMD EPYC).", "r²SCAN single point, 13 runs: from 5 s (4 atoms, 800 k-points, spin-polarised, light settings) to 33 s (8 atoms, 300 k-points, spin-polarised, light settings) on 4 vCPUs, summing to 2.9 min.", "r²SCAN single point, 5 runs (spin-polarised): from 8 s (16 atoms, 150 k-points, light settings) to 43 s (16 atoms, 1,152 k-points) on 16 vCPUs, summing to 1.7 min.", "r²SCAN relaxation (4 atoms, 588 k-points, spin-polarised, 7 steps): 10 s on 4 vCPUs (AMD EPYC).", "r²SCAN relaxation, 6 runs (spin-polarised): from 7 s (8 atoms, 400 k-points, 5 steps) to 40 s (8 atoms, 2,304 k-points, 4 steps) on 16 vCPUs, summing to 1.9 min.", "r²SCAN single point with band energies (8 atoms, 2,304 k-points, bands at 186 k-points, spin-polarised): 33 s on 16 vCPUs (Intel Xeon).", "Together these used 80 vCPU-minutes."]}}